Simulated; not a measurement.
{"formula": "Ca3AsBr3", "space_group": "Pm-3m", "property": "phonon spectrum", "method": {"name": "harmonic phonons by finite displacements in r²SCAN+rVV10", "program": "The DFT code for the forces and phonopy 4.13 for the interpolation, with our own scripts for the force constants and sums", "known_error": "In our tests of r²SCAN on insulators without moments, the highest optical frequency at Γ, without any longitudinal shift, was typically 1.3% from the measured one (91 crystals) and the entropy at 298 K 1.2% (62), with nine in ten within about 6 and 4%, but one soft polar mode was 30% too low."}, "notes": ["The force constants are from frozen waves at 6 distinct wavevectors, on a superlattice that is at least 20 Å across.", "The LO–TO splitting is from Born charges and ε∞ found by perturbation theory with r²SCAN.", "The optical frequencies at Γ are without the shift of the longitudinal modes.", "The sums over the modes are given whether or not the crystal survives to each temperature, and leave out anharmonicity and thermal expansion.", "An instability between the calculated wavevectors could be missed, as could a weak one to a uniform strain.", "The Debye temperature is that of a Debye spectrum with the same mean frequency, and can lie far from the usual one, which rests on the sound waves.", "The dispersion's lines are in the reciprocal axes of the conventional cell, and run from Γ up to the wave that doubles the primitive cell. A point with * is interpolated, which is least sure for the lowest branches, and can make a real mode imaginary. At ζ = 0 the longitudinal modes have their shift for that direction.", "The remaining notes are on the crystal's structure and ground state.", "The gap in r²SCAN+rVV10 is typically 20 to 30% too narrow, by our tests."], "values": {"has_imaginary_modes": false, "highest_frequency_cm-1": 262, "optical_frequencies_at_gamma_cm-1": [43, 43, 43, 70, 70, 70, 115, 115, 115, 177, 177, 177, 178, 178, 178, 204, 204, 204], "highest_longitudinal_frequency_at_gamma_cm-1": 259, "frequencies_at_zone_boundary_cm-1": {"M": [25, 43, 54, 77, 77, 100, 116, 117, 117, 133, 139, 153, 153, 166, 179, 179, 193, 193, 205, 226, 236], "R": [26, 26, 62, 115, 115, 115, 118, 118, 118, 140, 140, 140, 163, 163, 163, 166, 166, 228, 228, 228, 262], "X": [39, 39, 42, 49, 49, 76, 76, 110, 110, 125, 128, 146, 176, 178, 178, 179, 179, 204, 204, 208, 213]}, "dispersion_cm-1": {"(ζ, 0, 0)": {"ζ = 0": [0, 0, 0, 43, 43, 45, 70, 70, 70, 115, 115, 115, 177, 177, 177, 178, 178, 196, 204, 204, 259], "ζ = 1/8*": [16, 16, 32, 44, 44, 51, 70, 70, 79, 115, 115, 123, 177, 177, 177, 179, 179, 195, 204, 204, 257], "ζ = 1/4*": [29, 29, 40, 46, 46, 72, 72, 80, 98, 113, 113, 139, 177, 177, 178, 179, 179, 191, 204, 204, 249], "ζ = 3/8*": [37, 37, 42, 48, 48, 75, 75, 110, 111, 111, 117, 150, 177, 178, 178, 179, 179, 192, 204, 204, 233], "ζ = 1/2": [39, 39, 42, 49, 49, 76, 76, 110, 110, 125, 128, 146, 176, 178, 178, 179, 179, 204, 204, 208, 213]}, "(ζ, ζ, 0)": {"ζ = 0": [0, 0, 0, 43, 43, 45, 70, 70, 70, 115, 115, 115, 177, 177, 177, 178, 178, 196, 204, 204, 259], "ζ = 1/8*": [22, 30, 37, 46, 48, 56, 71, 77, 82, 114, 121, 123, 174, 177, 178, 179, 180, 196, 201, 204, 257], "ζ = 1/4": [33, 37, 47, 55, 73, 74, 90, 93, 107, 110, 132, 138, 165, 178, 179, 181, 186, 193, 202, 204, 250], "ζ = 3/8*": [28, 42, 52, 70, 76, 101, 104, 110, 115, 121, 142, 151, 152, 176, 179, 179, 188, 191, 204, 219, 240], "ζ = 1/2": [25, 43, 54, 77, 77, 100, 116, 117, 117, 133, 139, 153, 153, 166, 179, 179, 193, 193, 205, 226, 236]}, "(ζ, ζ, ζ)": {"ζ = 0": [0, 0, 0, 43, 43, 45, 70, 70, 70, 115, 115, 115, 177, 177, 177, 178, 178, 196, 204, 204, 259], "ζ = 1/8*": [31, 31, 41, 50, 50, 63, 75, 82, 82, 120, 120, 123, 173, 175, 175, 182, 182, 198, 201, 201, 257], "ζ = 1/4*": [34, 34, 53, 77, 77, 88, 106, 106, 106, 130, 130, 135, 164, 167, 167, 191, 191, 199, 199, 208, 255], "ζ = 3/8*": [29, 29, 60, 103, 103, 105, 116, 116, 121, 144, 144, 150, 151, 154, 154, 180, 180, 219, 219, 225, 257], "ζ = 1/2": [26, 26, 62, 115, 115, 115, 118, 118, 118, 140, 140, 140, 163, 163, 163, 166, 166, 228, 228, 228, 262]}}, "density_of_states": {"bin_width_cm-1": 20, "percent_of_modes": [0, 9, 8, 7, 7, 14, 6, 9, 13, 12, 8, 3, 4, 0]}, "mean_frequency_cm-1": 133, "mean_frequency_by_element_cm-1": {"Ca": 172, "As": 145, "Br": 91}, "debye_temperature_of_the_mean_frequency_K": 256, "widest_gap_cm-1": 0, "zero_point_energy_meV_per_atom": 24.8, "vibrational_free_energy_meV_per_atom": {"50 K": 24, "100 K": 18, "200 K": -7, "298 K": -43, "600 K": -198, "1000 K": -463}, "vibrational_entropy_J_per_K_mol_atoms": {"50 K": 6.4, "100 K": 16.2, "200 K": 30.6, "298 K": 40.0, "600 K": 57.1, "1000 K": 69.7}, "isochoric_heat_capacity_J_per_K_mol_atoms": {"50 K": 9.9, "100 K": 18.1, "200 K": 22.8, "298 K": 23.9, "600 K": 24.7, "1000 K": 24.9}, "isochoric_specific_heat_at_298_K_J_per_g_K": 0.385, "mean_on_site_force_constant_N_per_m": {"Ca": 75, "As": 102, "Br": 50}, "rms_displacement_along_one_axis_at_298_K_Å": {"Ca": 0.104, "As": 0.089, "Br": 0.169}, "rms_displacement_along_one_axis_at_0_K_Å": {"Ca": 0.053, "As": 0.042, "Br": 0.057}}, "structure": {"cell": {"a": 5.889}, "sites": [["Ca", "3c", 0, 0.5, 0.5], ["As", "1b", 0.5, 0.5, 0.5], ["Br", "3d", 0.5, 0, 0]], "relaxed_in": "r²SCAN+rVV10", "starting_structure": "a calculated one from the Materials Project"}, "ground_state": {"method": "r²SCAN+rVV10", "program": "dft", "energy_above_hull_meV_per_atom": 0, "magnetic_order": "none"}, "notes_on_the_results": {"notes": ["The zone's boundary is listed only where a wave doubles the cell. The softest mode there has 100% of its kinetic energy on Br. Br moves furthest.", "The spectrum has no gap wider than 6 cm⁻¹."]}, "run_times": {"this_property": ["r²SCAN+rVV10 single point, 5 runs (7 atoms, 128 k-points): 10 to 28 s each on 4 vCPUs (AMD EPYC), summing to 1.9 min.", "r²SCAN+rVV10 single point, 13 runs: from 11 s (14 atoms, 64 k-points) to 30 s (28 atoms, 32 k-points) on 16 vCPUs (AMD EPYC), summing to 4.2 min.", "r²SCAN DFPT permittivity and Born charges with their ground state (7 atoms, 5×5×5 k-mesh, further k-points of its own for the field's response): 27 s on 4 vCPUs (AMD EPYC).", "phonopy, phonon spectrum and thermal properties from given force constants (7 atoms): 2 s on 4 vCPUs (AMD EPYC).", "phonopy, phonon density of states from given force constants (7 atoms): 2 s on 4 vCPUs (AMD EPYC).", "phonopy, phonon dispersion from given force constants (7 atoms): 2 s on 4 vCPUs (AMD EPYC).", "Together these used 77 vCPU-minutes."]}}